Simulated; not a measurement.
{"material": "amorphous Nb₀.₈Ba₀.₂O₂.₂ on monolayer WS₂", "family": "amorphous insulators on monolayer channels", "design": {"channel": "WS2", "host": "Nb", "guest": "Ba", "share": 0.2, "nitrogen": 0}, "what": "one periodic stack of amorphous Nb₀.₈Ba₀.₂O₂.₂ and monolayer WS₂, with two interfaces", "formula": "Ba7Nb28W12H8O81S24", "method": "A stack is periodic, with one perfect trigonal prismatic sheet of 12 formula units between the two faces of a film of the insulator. The film was melted and quenched alone by the learned potential PET-MAD, with every mass set to 25 u, and four hydrogens on each face, which extra anions balance (two H₂O in an oxide). Restraints kept it within 21 Å, the anions apart, and each hydrogen on an anion near its face. That potential, with D3's dispersion, laid the sheet on the film and set the stack's height. Then r²SCAN+rVV10 relaxed its atoms for up to about eight steps at Γ, and r²SCAN at one other k-point lined up the sheet and the film's middle by the potentials at their atoms. The insulator's edges are medians over 6 cells of the glass alone, which PET-MAD quenched and r²SCAN relaxed. They are from PBE0 with 1/ε∞ of exact exchange, in one snapshot of PET-MAD's zero-point and 300 K vibrations. The sheet is cut from the 2H crystal, as r²SCAN+rVV10 relaxes that. Its edges are the free sheet's in HSE06, each moved as spin–orbit coupling moves r²SCAN's. The code is our DFT code, but for the crystal, the spin–orbit shifts and the glass's ε∞, which are VASP's.", "check_against_measurements": {"summary": "This method failed its check, against 20 barriers for holes by photoemission on MoS₂ and WS₂ of one or more layers. A change of insulator was 1.31 eV off (root mean square), where 0.5 was allowed and predicting no change gives 1.28. The values were 1.0 eV off, and the worst, one each of TiO₂ and ZnO, 2.5 eV. Three changes of channel on silica were 0.95 eV off, against 0.57. Six conduction edges by internal photoemission were from 0.4 eV too low to 1.4 eV too high. These figures are from before hydrogen was tethered to the anions in the melt. The channel's gap, which the barrier for electrons subtracts, is unchecked, as are the density, the permittivity and the bonds.", "properties": {}}, "caveats": ["The barriers rest on the dipoles of the film's faces, which the potential and the assumed amount of hydrogen set, and the standard errors leave that out. The potential feels no long-range field, and nothing keeps a film unpolarised. So a stack's barriers are for the film's middle, between faces whose own can differ by 2 eV. An insulator that is grown on a sheet may meet it quite differently, and its screening of the sheet's gap isn't included.", "A stack has a gap if r²SCAN gives it over 0.3 eV at its one k-point. The others are averaged in, and the mean is unsound if they are the majority.", "By our own rule, a cell is partly crystallised if its cations' strongest Bragg peak is over half a perfect crystal's. Glassy ones have 0.15 to 0.4 of it, and some lie between.", "The hybrid's gaps of these glasses can miss those of real films by about 2 eV either way. Silica's is 9.9 eV against a measured 8.9 (Afanas'ev and Stesmans, 2000).", "The quick quench leaves defects in some films, such as molecules of water, or silicon with under four anions."], "this_stack": {"electron_barrier_ev": 0.54, "hole_barrier_ev": 2.808, "r2scan_gap_at_one_k_point_ev": 2.094}, "mean_of_all_stacks": {"electron_barrier_ev": 0.543, "hole_barrier_ev": 2.809, "percent_with_a_gap": 100.0}, "partly_crystallised": false, "strongest_bragg_peak_of_the_cations": 0.191, "closest_pair_across_without_hydrogen": {"atoms": "S–O", "angstrom": 2.91}, "hydrogens_on_no_anion": 0, "oxygens_with_two_or_more_hydrogens": 2, "quench_ps": 15.3, "structure_from_learned_potential": {"lattice_angstrom": [[10.97, 0.0, 0.0], [-5.485, 9.5, 0.0], [0.0, 0.0, 27.297]], "sites_fractional": [["W", 0.1884, 0.6891, 0.0587], ["S", 0.8554, 0.3554, 0.0021], ["S", 0.8537, 0.3553, 0.1163], ["W", 0.3547, 0.0215, 0.0584], ["S", 0.0217, 0.6884, 0.0015], ["S", 0.0221, 0.6887, 0.116], ["W", 0.1888, 0.1888, 0.0592], ["S", 0.8552, 0.8554, 0.002], ["S", 0.8562, 0.856, 0.1164], ["W", 0.3566, 0.522, 0.059], ["S", 0.0224, 0.1901, 0.0025], ["S", 0.0221, 0.1888, 0.1165], ["W", 0.5223, 0.8554, 0.0591], ["S", 0.1878, 0.5209, 0.0025], ["S", 0.1898, 0.5228, 0.1154], ["W", 0.5218, 0.3549, 0.0591], ["S", 0.1881, 0.0227, 0.0014], ["S", 0.1892, 0.0223, 0.116], ["W", 0.6897, 0.6892, 0.0594], ["S", 0.3554, 0.3552, 0.002], ["S", 0.3558, 0.3555, 0.1163], ["W", 0.8558, 0.0222, 0.0591], ["S", 0.524, 0.6896, 0.0027], ["S", 0.5223, 0.689, 0.1164], ["W", 0.6878, 0.1883, 0.0589], ["S", 0.3557, 0.8543, 0.0013], ["S", 0.3549, 0.8554, 0.1158], ["W", 0.855, 0.5221, 0.059], ["S", 0.5221, 0.1891, 0.0014], ["S", 0.5207, 0.1876, 0.1157], ["W", 0.0223, 0.8556, 0.0589], ["S", 0.6884, 0.5222, 0.002], ["S", 0.6886, 0.5219, 0.1162], ["W", 0.0211, 0.3549, 0.0596], ["S", 0.6892, 0.0219, 0.0018], ["S", 0.6886, 0.0224, 0.1161], ["Ba", 0.0769, 0.6273, 0.6915], ["Nb", 0.4167, 0.4468, 0.3648], ["O", 0.7747, 0.9463, 0.4482], ["O", 0.3092, 0.1618, 0.6805], ["O", 0.7033, 0.6383, 0.6705], ["O", 0.1118, 0.9424, 0.3908], ["O", 0.5773, 0.1393, 0.6878], ["O", 0.3666, 0.5526, 0.9183], ["O", 0.484, 0.6638, 0.8198], ["O", 0.2542, 0.4081, 0.3209], ["O", 0.3004, 0.6231, 0.7346], ["Nb", 0.8406, 0.0086, 0.8569], ["O", 0.8517, 0.4321, 0.5169], ["O", 0.4042, 0.8553, 0.8608], ["Nb", 0.8018, 0.0603, 0.5012], ["O", 0.3255, 0.5787, 0.5865], ["O", 0.3562, 0.2841, 0.2462], ["O", 0.1546, 0.4217, 0.5069], ["Nb", 0.0724, 0.8237, 0.8059], ["O", 0.0811, 0.2739, 0.2558], ["O", 0.5003, 0.8955, 0.7726], ["Nb", 0.3248, 0.2351, 0.6156], ["Nb", 0.5506, 0.0507, 0.8198], ["O", 0.8374, 0.4775, 0.4169], ["O", 0.8295, 0.3667, 0.6597], ["Nb", 0.2073, 0.2218, 0.2855], ["O", 0.5612, 0.9226, 0.3293], ["Nb", 0.1364, 0.4687, 0.2777], ["O", 0.5591, 0.7822, 0.6355], ["O", 0.7067, 0.3261, 0.3122], ["Nb", 0.3388, 0.1797, 0.8222], ["O", 0.1821, 0.7335, 0.797], ["O", 0.3415, 0.0177, 0.4892], ["O", 0.8973, 0.7122, 0.8386], ["Nb", 0.7502, 0.6619, 0.6067], ["O", 0.0565, 0.5174, 0.6008], ["Nb", 0.4957, 0.078, 0.5341], ["Nb", 0.9365, 0.9095, 0.4236], ["O", 0.1209, 0.6317, 0.4761], ["Nb", 0.7753, 0.2399, 0.7139], ["O", 0.8278, 0.1166, 0.7033], ["O", 0.6905, 0.0556, 0.8602], ["O", 0.4823, 0.3976, 0.6183], ["O", 0.4191, 0.6867, 0.4984], ["O", 0.9514, 0.3912, 0.7487], ["O", 0.3403, 0.7368, 0.4056], ["O", 0.0168, 0.8011, 0.7431], ["Nb", 0.7123, 0.6939, 0.8306], ["O", 0.6326, 0.086, 0.4906], ["O", 0.0174, 0.4707, 0.3194], ["O", 0.1728, 0.8521, 0.8834], ["O", 0.4233, 0.3149, 0.7785], ["O", 0.8412, 0.9156, 0.8014], ["O", 0.0719, 0.5227, 0.2195], ["Nb", 0.1478, 0.4252, 0.5753], ["Nb", 0.2654, 0.0106, 0.3446], ["Nb", 0.3884, 0.0507, 0.7041], ["O", 0.3094, 0.4517, 0.4263], ["Ba", 0.6864, 0.5576, 0.4771], ["O", 0.9156, 0.8279, 0.6087], ["Nb", 0.3958, 0.1962, 0.4497], ["O", 0.1657, 0.3003, 0.7433], ["O", 0.3093, 0.6508, 0.2818], ["O", 0.2393, 0.2092, 0.4635], ["O", 0.9907, 0.0557, 0.9022], ["Nb", 0.518, 0.7641, 0.5731], ["O", 0.944, 0.8239, 0.4797], ["Ba", 0.8538, 0.8935, 0.7045], ["O", 0.9191, 0.2644, 0.5685], ["Nb", 0.2783, 0.6019, 0.4548], ["O", 0.1493, 0.0228, 0.8123], ["O", 0.5537, 0.4573, 0.3158], ["O", 0.3386, 0.1042, 0.5776], ["O", 0.5306, 0.2753, 0.498], ["Ba", 0.1185, 0.824, 0.5428], ["O", 0.2898, 0.2836, 0.8673], ["O", 0.8144, 0.7587, 0.3897], ["O", 0.8873, 0.2454, 0.4579], ["O", 0.7223, 0.8279, 0.8834], ["O", 0.2682, 0.8467, 0.3326], ["O", 0.2239, 0.4965, 0.826], ["Nb", 0.3879, 0.4905, 0.8636], ["O", 0.299, 0.2275, 0.35], ["Nb", 0.9502, 0.4524, 0.4587], ["O", 0.7032, 0.9328, 0.5508], ["O", 0.9666, 0.2015, 0.8249], ["O", 0.5024, 0.3829, 0.414], ["O", 0.0868, 0.4306, 0.4173], ["O", 0.1441, 0.0241, 0.2921], ["O", 0.6395, 0.218, 0.5799], ["Ba", 0.8652, 0.6008, 0.3306], ["Ba", 0.6903, 0.1507, 0.3799], ["Nb", 0.0786, 0.3516, 0.7848], ["O", 0.6196, 0.6597, 0.5574], ["O", 0.0055, 0.7318, 0.2476], ["Nb", 0.826, 0.3607, 0.5866], ["O", 0.0004, 0.1276, 0.5009], ["O", 0.6774, 0.1933, 0.7788], ["O", 0.2902, 0.8822, 0.6772], ["O", 0.6804, 0.6585, 0.7669], ["Nb", 0.0941, 0.2639, 0.4465], ["O", 0.8141, 0.5413, 0.5886], ["O", 0.5815, 0.5251, 0.8638], ["O", 0.6278, 0.3447, 0.2158], ["Nb", 0.3528, 0.7154, 0.7924], ["Nb", 0.5499, 0.3004, 0.2808], ["Ba", 0.4574, 0.5046, 0.7108], ["O", 0.4328, 0.1138, 0.2969], ["O", 0.1794, 0.2807, 0.6048], ["O", 0.4789, 0.6378, 0.357], ["O", 0.0126, 0.1259, 0.4001], ["O", 0.4412, 0.9016, 0.5627], ["O", 0.3743, 0.0414, 0.773], ["Nb", 0.4011, 0.7643, 0.3378], ["O", 0.4734, 0.1471, 0.8561], ["O", 0.4167, 0.0947, 0.3954], ["H", 0.0462, 0.6814, 0.2313], ["H", 0.0754, 0.8308, 0.2482], ["H", 0.1131, 0.5293, 0.1875], ["H", 0.7195, 0.359, 0.2077], ["H", 0.2618, 0.8484, 0.8833], ["H", 0.4562, 0.8366, 0.8854], ["H", 0.0835, 0.1355, 0.8963], ["H", 0.1306, 0.8303, 0.9156]]}, "structure_after_r2scan": {"lattice_angstrom": [[10.97, 0.0, 0.0], [-5.485, 9.5, 0.0], [0.0, 0.0, 27.297]], "sites_fractional": [["W", 0.1978, 0.7151, 0.058], ["S", 0.8648, 0.3814, 0.0007], ["S", 0.8625, 0.3808, 0.1158], ["W", 0.3643, 0.0479, 0.0576], ["S", 0.0311, 0.7151, 0.0005], ["S", 0.0309, 0.7148, 0.1155], ["W", 0.1981, 0.2153, 0.0583], ["S", 0.8641, 0.8813, 0.0007], ["S", 0.8649, 0.8818, 0.1158], ["W", 0.3651, 0.5483, 0.0581], ["S", 0.0316, 0.2164, 0.0014], ["S", 0.0313, 0.2146, 0.1161], ["W", 0.5313, 0.8812, 0.058], ["S", 0.1967, 0.5471, 0.0012], ["S", 0.1986, 0.5491, 0.1155], ["W", 0.531, 0.3812, 0.0579], ["S", 0.1973, 0.0487, 0.0004], ["S", 0.1984, 0.0483, 0.1155], ["W", 0.6982, 0.715, 0.0584], ["S", 0.3645, 0.3818, 0.0006], ["S", 0.3652, 0.3816, 0.1158], ["W", 0.8649, 0.0483, 0.0582], ["S", 0.5323, 0.7149, 0.0009], ["S", 0.5314, 0.7151, 0.1158], ["W", 0.6973, 0.2145, 0.0578], ["S", 0.3645, 0.8807, 0.0002], ["S", 0.3647, 0.8818, 0.1153], ["W", 0.8639, 0.5479, 0.0581], ["S", 0.5309, 0.2148, 0.0001], ["S", 0.5301, 0.2137, 0.115], ["W", 0.0311, 0.8819, 0.0581], ["S", 0.6977, 0.5485, 0.0005], ["S", 0.6975, 0.5474, 0.1157], ["W", 0.0304, 0.3814, 0.0588], ["S", 0.6984, 0.0479, 0.0004], ["S", 0.6976, 0.0482, 0.1154], ["Ba", 0.0323, 0.626, 0.688], ["Nb", 0.4229, 0.4308, 0.3639], ["O", 0.8042, 0.964, 0.4459], ["O", 0.3338, 0.1524, 0.6828], ["O", 0.7229, 0.601, 0.6755], ["O", 0.145, 0.9571, 0.4054], ["O", 0.569, 0.1094, 0.6818], ["O", 0.3675, 0.5841, 0.9129], ["O", 0.4666, 0.6826, 0.8128], ["O", 0.2414, 0.3734, 0.3291], ["O", 0.2806, 0.6253, 0.7278], ["Nb", 0.8134, 0.0231, 0.8534], ["O", 0.8717, 0.4289, 0.5164], ["O", 0.3842, 0.8618, 0.8541], ["Nb", 0.8306, 0.0699, 0.5055], ["O", 0.3509, 0.5758, 0.5957], ["O", 0.3188, 0.2366, 0.2501], ["O", 0.1827, 0.4168, 0.5124], ["Nb", 0.0715, 0.8533, 0.7985], ["O", 0.0515, 0.2303, 0.2699], ["O", 0.4591, 0.9114, 0.7623], ["Nb", 0.3502, 0.2221, 0.6184], ["Nb", 0.515, 0.0599, 0.8195], ["O", 0.8686, 0.4927, 0.4182], ["O", 0.8204, 0.3479, 0.656], ["Nb", 0.1848, 0.1818, 0.295], ["O", 0.5473, 0.8972, 0.3242], ["Nb", 0.1135, 0.4282, 0.2867], ["O", 0.6018, 0.7609, 0.6358], ["O", 0.6606, 0.2772, 0.3241], ["Nb", 0.3093, 0.1925, 0.8201], ["O", 0.1553, 0.7336, 0.7906], ["O", 0.3593, 0.0041, 0.4888], ["O", 0.8901, 0.7408, 0.8278], ["Nb", 0.7545, 0.6385, 0.6111], ["O", 0.0589, 0.4754, 0.6037], ["Nb", 0.5109, 0.0665, 0.5334], ["Nb", 0.9525, 0.9116, 0.426], ["O", 0.1466, 0.6306, 0.4807], ["Nb", 0.755, 0.2349, 0.7134], ["O", 0.8241, 0.123, 0.7124], ["O", 0.663, 0.0697, 0.8563], ["O", 0.5055, 0.3886, 0.6182], ["O", 0.44, 0.6774, 0.5071], ["O", 0.9235, 0.3994, 0.7483], ["O", 0.3842, 0.7395, 0.4125], ["O", 0.017, 0.8347, 0.7359], ["Nb", 0.703, 0.7176, 0.8231], ["O", 0.6544, 0.0778, 0.4913], ["O", 0.9857, 0.4268, 0.3254], ["O", 0.1538, 0.867, 0.8777], ["O", 0.3969, 0.3231, 0.7753], ["O", 0.8096, 0.932, 0.7962], ["O", 0.0611, 0.4753, 0.2249], ["Nb", 0.1842, 0.4223, 0.5803], ["Nb", 0.2667, 0.9779, 0.3503], ["Nb", 0.3893, 0.0204, 0.7101], ["O", 0.3373, 0.4535, 0.4306], ["Ba", 0.6984, 0.5454, 0.4771], ["O", 0.9168, 0.8075, 0.6126], ["Nb", 0.4128, 0.1839, 0.4463], ["O", 0.1446, 0.3142, 0.7401], ["O", 0.2846, 0.6124, 0.2901], ["O", 0.2666, 0.2116, 0.4647], ["O", 0.9585, 0.0709, 0.9007], ["Nb", 0.5514, 0.7597, 0.5725], ["O", 0.9405, 0.8119, 0.4815], ["Ba", 0.8301, 0.8927, 0.6993], ["O", 0.8959, 0.2216, 0.5616], ["Nb", 0.3044, 0.6005, 0.4597], ["O", 0.1162, 0.0434, 0.8123], ["O", 0.5459, 0.4413, 0.3122], ["O", 0.3542, 0.0914, 0.577], ["O", 0.5503, 0.2607, 0.4932], ["Ba", 0.1247, 0.8297, 0.5403], ["O", 0.2726, 0.3056, 0.8648], ["O", 0.8452, 0.7699, 0.3863], ["O", 0.9171, 0.2514, 0.4583], ["O", 0.7011, 0.8392, 0.8783], ["O", 0.2475, 0.8016, 0.3453], ["O", 0.2071, 0.5126, 0.8215], ["Nb", 0.3793, 0.5134, 0.8588], ["O", 0.33, 0.2111, 0.3471], ["Nb", 0.9757, 0.4566, 0.4587], ["O", 0.7287, 0.918, 0.5485], ["O", 0.9453, 0.2139, 0.8222], ["O", 0.5182, 0.3712, 0.4114], ["O", 0.1212, 0.4417, 0.4205], ["O", 0.1234, 0.987, 0.3068], ["O", 0.6455, 0.2189, 0.5776], ["Ba", 0.8363, 0.5639, 0.3294], ["Ba", 0.7032, 0.1094, 0.3838], ["Nb", 0.0573, 0.3634, 0.7822], ["O", 0.6331, 0.6406, 0.557], ["O", 0.0073, 0.7052, 0.2535], ["Nb", 0.8354, 0.3467, 0.5838], ["O", 0.0263, 0.1228, 0.4996], ["O", 0.6303, 0.1933, 0.7728], ["O", 0.2756, 0.8669, 0.6774], ["O", 0.6608, 0.6789, 0.7595], ["Nb", 0.1231, 0.2665, 0.4477], ["O", 0.8355, 0.5343, 0.5892], ["O", 0.5718, 0.5471, 0.8557], ["O", 0.6037, 0.3041, 0.2259], ["Nb", 0.3245, 0.7177, 0.7849], ["Nb", 0.5127, 0.2533, 0.2883], ["Ba", 0.4508, 0.5109, 0.7041], ["O", 0.3994, 0.0557, 0.2948], ["O", 0.2045, 0.2699, 0.6078], ["O", 0.4822, 0.6202, 0.355], ["O", 0.0471, 0.1386, 0.3984], ["O", 0.4766, 0.9, 0.5653], ["O", 0.3214, 0.0288, 0.7776], ["Nb", 0.3958, 0.7399, 0.3406], ["O", 0.4483, 0.1627, 0.8546], ["O", 0.4332, 0.073, 0.3952], ["H", 0.0511, 0.6612, 0.2354], ["H", 0.0735, 0.8051, 0.255], ["H", 0.1123, 0.489, 0.1945], ["H", 0.6897, 0.3063, 0.2171], ["H", 0.2295, 0.8441, 0.8797], ["H", 0.4324, 0.839, 0.8789], ["H", 0.0524, 0.1492, 0.8948], ["H", 0.09, 0.8224, 0.9048]]}, "definitions": "The barrier for holes is the channel's valence edge less the insulator's, and that for electrons is the insulator's conduction edge less the channel's. By our own rule, the glass's valence edge passes over one filled level for every 20 anions, which in oxides usually puts it 0.2 to 0.7 eV under the highest, and with nitrogen can put it further. Its conduction edge passes over up to as many empty levels that are spread over fewer than ten atoms.", "run_times": ["r²SCAN and HSE06 on the channel in our DFT code, 2 runs (3 to 12 atoms): 22 to 28 s each on 16 vCPUs (AMD EPYC, Intel Xeon).", "melt, quench and vibrations of the glass with PET-MAD, 6 runs (96 atoms): 2,030 to 2,293 s each on 4 vCPUs (AMD EPYC).", "r²SCAN relaxation of the glass in our DFT code, 6 runs (96 atoms): 212 to 888 s each on 16 vCPUs (AMD EPYC, Intel Xeon).", "levels of the glass in our DFT code, once with HSE06 and twice with dielectric-dependent PBE0, 6 runs (96 atoms): 299 to 425 s each on 16 vCPUs (AMD EPYC).", "melt and quench of the film with PET-MAD, 16 runs (124 atoms): 1,020 to 2,087 s each on 4 vCPUs (AMD EPYC, Intel Xeon).", "relaxation of the sheet on the film with PET-MAD and D3, 16 runs (160 atoms): 394 to 878 s each on 4 vCPUs (AMD EPYC).", "r²SCAN+rVV10 relaxation of the stack in our DFT code, 16 runs (160 atoms): 66 to 257 s each on 16 vCPUs (AMD EPYC, Intel Xeon)."]}